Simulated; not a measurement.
{"formula": "Na3DyEr2S6", "space_group": "C2/m", "property": "relaxed structure and formation energy", "method": {"name": "r²SCAN", "program": "our DFT code", "known_error": "On compounds of trivalent lanthanides with 4f in the core in our tests, it missed measured volumes by 1.5% and five formation enthalpies by 0.1 eV per atom on average. Its competing phases and elements may have used any of our builds. Put on one zero, their energies agreed within 0.13 meV per atom in nine of ten, but about one magnetic run in fifty ended in another state."}, "notes": ["A learned potential took the relaxation's first steps, and DFT finished it. No distortion of lower symmetry was looked for, except any that an order of spins or orbitals brings, so the crystal may be unstable against one.", "The hull is built from a list of measured and predicted phases of these elements, in the same method. Most of those were relaxed by a learned potential and then loosely by DFT, which in a few left the potential's cell as it was.", "A label such as Na1 counts that element's sites, in the structure's order.", "The formation energy is relative to bcc Na, hcp Dy (taken without spin, though weak 5d moments would lower that metal by about 20 meV per atom in r²SCAN with 4f frozen), hcp Er (taken without spin, though weak 5d moments would lower that metal by about 20 meV per atom in r²SCAN with 4f frozen) and orthorhombic S₈.", "Our list of phases has no other structure of this formula, so none was compared.", "Dy and Er are calculated as trivalent, with their 4f electrons held in the core, so those moments and levels are left out. Their PAW files are pslibrary's, regenerated with an added f projector that was set by agreement with VASP.", "Holding 4f in the core leaves false steps in formation energy from one lanthanide to the next. The energy above the hull mostly cancels these steps. A frozen 4f shell overstates the lanthanides' contraction. In our r²SCAN tests against measured cells, insulators' volumes were typically 2% too large with Pr or Nd and 1 to 2% too small with Dy to Tm, against 0.5% too large with Y, La or Lu.", "The gap in r²SCAN is usually too narrow, but the 4f levels that are left out, above all Pr's and Tb's, can really lie inside a wide gap, and make the real one narrower still."], "structure": {"cell": {"a": 6.83, "b": 11.832, "c": 6.993, "beta": 109.01}, "sites": [["Na", "2a", 0, 0, 0], ["Na", "4g", 0, 0.3334, 0], ["Dy", "2d", 0, 0.5, 0.5], ["Er", "4h", 0, 0.1667, 0.5], ["S", "4i", 0.2401, 0, 0.7271], ["S", "8j", 0.2435, 0.3322, 0.7269]], "relaxed_in": "r²SCAN", "before_relaxation": {"source": "a calculated one from the Alexandria database", "space_group": "C2/m", "cell": {"a": 6.86, "b": 11.882, "c": 7.06, "beta": 108.89}, "sites": [["Na", "2a", 0, 0, 0], ["Na", "4g", 0, 0.3335, 0], ["Dy", "2d", 0, 0.5, 0.5], ["Er", "4h", 0, 0.1667, 0.5], ["S", "4i", 0.2397, 0, 0.7255], ["S", "8j", 0.2428, 0.3323, 0.7253]]}}, "values": {"formation_energy_eV_per_atom": -2.151, "energy_above_hull_meV_per_atom": 0, "band_gap_eV": 2.69, "gap_is_direct": false, "least_direct_gap_eV": 3.07, "density_g_per_cm3": 4.71, "volume_Å3_per_atom": 22.26, "magnetic_order_without_4f_moments": "none", "dimensions_of_bonding": 3, "is_polar": false, "nearest_neighbours_Å": {"Er–S": 2.72, "Dy–S": 2.74, "Na–S": 2.89}, "neighbours": {"Na1": "6 S (2 at 2.89 and 4 at 2.91 Å) [NaS₆ octahedron, angles 85 to 95°]", "Na2": "6 S (2 at 2.89 and 4 at 2.91 Å) [NaS₆ octahedron, angles 85 to 95°]", "Dy": "6 S at 2.74 Å [DyS₆ octahedron]", "Er": "6 S at 2.72 Å [ErS₆ octahedron]", "S1": "2 Er at 2.72 Å, 1 Dy at 2.74 Å and 3 Na (1 at 2.89 and 2 at 2.91 Å)", "S2": "2 Er at 2.72 Å, 1 Dy at 2.74 Å and 3 Na (1 at 2.89 and 2 at 2.91 Å)"}, "shortest_distances_of_other_pairs_Å": {"Na–Na": 3.94, "Er–Er": 3.94, "Dy–Er": 3.94}, "lowest_mixture_of_other_formulas": [{"formula": "NaErS2", "space_group": "R-3m", "share_of_atoms": 0.667, "formation_energy_eV_per_atom": -2.153, "structure_is_from": "the Materials Project"}, {"formula": "NaDyS2", "space_group": "R-3m", "share_of_atoms": 0.333, "formation_energy_eV_per_atom": -2.148, "structure_is_from": "the Materials Project"}], "energy_above_that_mixture_meV_per_atom": 0}, "notes_on_the_results": {"notes": ["Through its 6 S, each Na shares edges with 6 Na, 2 Dy and 4 Er, and corners with 2 Dy and 4 Er. Through its 6 S, Dy shares edges with 6 Na and 6 Er, and corners with 6 Na. Through its 6 S, Er shares edges with 6 Na, 3 Dy and 3 Er, and corners with 6 Na.", "No moments survive from a start with parallel spins.", "The band gap is indirect, from Γ to the zone-boundary point k = (0.5, 0.5, −0.5). The least direct gap lies at a point near k = (0, 0.86, 0.01). Here k is in the reciprocal axes of the conventional cell."]}, "run_times": {"relaxation_and_ground_state": ["The learned potential PET-OMat, first guess at the structure, which DFT may not use (12 atoms): 6 s on 4 vCPUs (Intel Xeon).", "Our DFT code, r²SCAN single point, 2 runs (12 atoms): 18 s (32 k-points, spin-polarised) and 22 s (160 k-points) on 4 vCPUs (Intel Xeon).", "Our DFT code, r²SCAN relaxation (12 atoms, 32 k-points, 5 steps): 13 s on 4 vCPUs (Intel Xeon).", "Our DFT code, r²SCAN single point with band energies (12 atoms, 36 k-points, bands at 92 k-points): 8 s on 16 vCPUs (Intel Xeon).", "Our DFT code, r²SCAN single point with band energies, 2 runs (12 atoms, 36 k-points): 16 s (bands at 47 k-points) and 17 s (bands at 30 k-points) on 4 vCPUs (Intel Xeon).", "Together these used 8.3 vCPU-minutes."]}}